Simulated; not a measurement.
{"formula": "Ca2PbI6", "space_group": "R-3m", "property": "refractive index and optical absorption", "method": {"name": "r²SCAN with spin–orbit coupling, by independent particles, with the shift that would give HSE06's gap without the coupling, and without excitons, local fields or phonons", "program": "dft", "known_error": "In our tests it missed 15 measured gaps of compounds of Tl, Pb or Bi by 0.4 eV on average, mostly too low, and eight refractive indices were 4% too high."}, "notes": ["Each transition is smeared by 0.1 eV, which limits how well an onset is placed.", "Local fields would lower the index and the absorption most for light polarised perpendicular to its layers. In our tests on four layered semiconductors, that index less the one within the layers was 0.2 to 0.6 too high, so a large birefringence may be half the real one, and a small one many times too small or of the wrong sign.", "In our tests on five halides of Tl or Pb, HSE06's gap with the coupling was 0.4 to 1.0 eV narrower than the measured one.", "The remaining notes are on the crystal's structure and ground state.", "Without spin–orbit coupling, the gap in r²SCAN+rVV10 of a halide of Tl or Pb is typically about 10% too narrow.", "With spin–orbit coupling a gap in r²SCAN+rVV10 is usually too narrow, so it needn't be nearer the real one than the gap without."], "structure": {"cell": {"a": 4.496, "c": 63.198}, "sites": [["Ca", "6c", 0, 0, 0.4451], ["Pb", "3a", 0, 0, 0], ["I", "6c", 0, 0, 0.0839], ["I", "6c", 0, 0, 0.1937], ["I", "6c", 0, 0, 0.303]], "relaxed_in": "r²SCAN+rVV10", "starting_structure": "a calculated one, made by putting other elements into a structure from the Materials Project or the Crystallography Open Database and relaxing it with the learned potential PET-OMat"}, "values": {"refractive_index_at_long_wavelengths": 2.18, "electronic_permittivity": 4.73, "refractive_index_at_589_nm": 2.35, "refractive_index_at_589_nm_by_polarisation": {"across c": 2.38, "along c": 2.29}, "birefringence_at_long_wavelengths": 0.041, "birefringence_at_589_nm": 0.098, "abbe_number": null, "onset_of_direct_absorption_at_1_per_μm_eV": 2.4, "onset_above_band_gap_eV": 0.04, "onset_of_direct_absorption_at_10_per_μm_eV": 3.28, "direct_absorption_at_589_nm_per_μm": 0, "efficiency_of_an_ideal_solar_cell_0.5_μm_thick_by_direct_absorption_percent": 13.9}, "ground_state": {"method": "r²SCAN+rVV10", "program": "dft", "energy_above_hull_meV_per_atom": 1, "magnetic_order": "none"}, "notes_on_the_results": {"notes": ["Every transition is moved up by 0.33 eV, which without the coupling would make the least direct gap 3.33 eV, as in HSE06. The coupling narrows r²SCAN's least direct gap by 0.96 eV, to 2.05 eV, which the shift makes 2.38 eV. It narrows r²SCAN's band gap by 0.93 eV, and the same change turns the 3.30 eV in HSE06 into 2.37 eV.", "Some polarisation reaches 1 per μm at 2.38 eV, and at 2.70 eV all of them do, a spread of 0.32 eV. By axis, it is first reached at 2.38 eV across c and 2.70 eV along c.", "Up to 9 eV, the mean ε₂, smoothed by 0.1 eV, has peaks of 4.5 at 3.8 eV, 7.1 at 5.3 eV and 5.2 at 7.6 eV.", "The mean index rises by 0.1948 from 656 to 486 nm, for an Abbe number of 6.9, which doesn't count, since the crystal absorbs at or near those wavelengths.", "Sunlight (AM1.5G) offers 8.0 mA/cm² above the band gap of 2.37 eV, of which a film 500 nm thick on a mirror, with no reflection at its front, absorbs 7.3. With only the radiative loss of a perfect absorber with that gap, a film's efficiency would be 13.9%.", "Without the coupling, by the same functional and shift, absorption would reach 1 per μm at 3.57 eV, which is 0.27 eV above its band gap of 3.30 eV; the spread between polarisations would be 0.30 eV; the index at 589 nm would be 2.24; the Abbe number would be 13.9; a film's efficiency would be 1.2%."]}, "run_times": {"this_property": ["r²SCAN single point, 2 runs (9 atoms): 9 s (25 k-points) and 22 s (169 k-points) on 4 vCPUs (Intel Xeon).", "r²SCAN single point with band energies, 3 runs (9 atoms, 25 k-points): from 12 s (bands at 6 k-points) to 40 s (bands at 30 k-points) on 4 vCPUs (Intel Xeon), summing to 87 s.", "HSE06 single point with band energies (9 atoms, 25 k-points, bands at 4 k-points): 20 s on 16 vCPUs (AMD EPYC).", "r²SCAN+SOC single point with band energies (9 atoms, 25 k-points, with a search for the band edges over many further k-points): 21 s on 16 vCPUs (Intel Xeon).", "r²SCAN+SOC single point with independent-particle optics (9 atoms, 49 k-points, 3,136-point k-mesh for the optics, 280 bands): 7.0 min on 16 vCPUs (AMD EPYC).", "r²SCAN single point with independent-particle optics (9 atoms, 49 k-points, 3,136-point k-mesh for the optics, 140 bands): 1.9 min on 16 vCPUs (Intel Xeon).", "r²SCAN single point with independent-particle optics (9 atoms, 49 k-points, 140 bands, k·p interpolation between the k-points): 1.8 min on 4 vCPUs (Intel Xeon).", "Together these used 2.8 vCPU-hours."]}}